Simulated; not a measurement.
{"formula": "C9H13F6N2O2PRu", "space_group": "P1", "property": "Mössbauer parameters", "of": {"nucleus": "99Ru"}, "method": {"name": "r²SCAN+rVV10", "program": "dft", "known_error": "In our tests its isomer shifts missed 11 measured ones by 0.06 mm/s on average, of a range of 1.9."}, "notes": ["The parameters are for atoms at rest. Velocities are for the γ ray of 89.4 keV. The coupling is eQVzz, for the excited level's tabulated quadrupole moment Q of +231 mb (Stone, IAEA, INDC(NDS)-0833, 2021). A site's number counts its element's sites in the structure's order.", "The isomer shift is against Ru metal, from the density at the nucleus by a straight line that is fitted to the measured shifts of 11 sites. Four of those are complex ions, which we calculated in salts of our own choice. We haven't compared this nucleus's calculated couplings with measured ones.", "The remaining notes are on the crystal's structure and ground state.", "In a crystal of molecules, the gap in r²SCAN+rVV10 was typically 35 to 45% narrower than by G₀W₀ in our tests."], "caution": "The crystal's structure or ground state is in some doubt; see the notes after the results.", "values": {"sites": {"Ru1": {"isomer_shift_mm_per_s": -0.54, "quadrupole_coupling_mm_per_s": 0.52, "Vzz_1e21_V_per_m2": 6.68, "asymmetry": 0.53, "Vzz_axis": "at 35° to its shortest bond (to O)"}, "Ru2": {"isomer_shift_mm_per_s": -0.54, "quadrupole_coupling_mm_per_s": 0.52, "Vzz_1e21_V_per_m2": 6.69, "asymmetry": 0.45, "Vzz_axis": "at 33° to its shortest bond (to O)"}}, "mean_isomer_shift_mm_per_s": -0.54}, "structure": {"cell": {"a": 6.266, "b": 9.165, "c": 11.614, "alpha": 99.1, "beta": 103.52, "gamma": 95.35}, "sites": [["N", "1a", -0.0075, -0.0011, 0.0054], ["N", "1a", 0.0319, 0.7561, 0.8526], ["N", "1a", 0.6157, 0.4923, 0.2863], ["N", "1a", 0.7361, 0.2767, 0.139], ["H", "1a", 0.0411, 0.1096, 0.0432], ["H", "1a", 0.1196, 0.949, 0.5877], ["H", "1a", 0.1627, 0.7275, 0.8203], ["H", "1a", 0.1625, 0.2631, 0.36], ["H", "1a", 0.2162, 0.2022, 0.7204], ["H", "1a", 0.1934, 0.6713, 1.0061], ["H", "1a", 0.1996, 0.914, 0.1485], ["H", "1a", 0.4255, 0.5601, 0.1291], ["H", "1a", 0.463, 0.1566, 0.485], ["H", "1a", 0.5225, 0.5369, 0.3403], ["H", "1a", 0.5185, 0.8825, 0.7071], ["H", "1a", 0.5615, 0.3678, -0.0088], ["H", "1a", 0.6148, 0.1344, 0.836], ["H", "1a", 0.6553, 0.1757, 0.0905], ["H", "1a", 0.7024, 0.3996, 0.5689], ["H", "1a", 0.5721, 0.9653, 0.3372], ["H", "1a", 0.7532, 0.5678, 0.3003], ["H", "1a", 0.7857, 0.4883, 0.0944], ["H", "1a", 0.7767, 0.7884, 0.587], ["H", "1a", 0.8423, 0.9658, 0.0212], ["H", "1a", 0.8978, 0.2802, 0.135], ["H", "1a", 0.9611, 0.3003, 0.8385], ["H", "1a", 0.8986, 0.6817, 0.8041], ["H", "1a", 0.9207, 0.7118, 0.0028], ["H", "1a", 0.9205, 0.0165, 0.2776], ["H", "1a", 1.0523, 0.4539, 0.5042], ["Ru", "1a", 0.687, 0.2767, 0.3145], ["Ru", "1a", 0.9951, 0.9783, 0.8222], ["C", "1a", 0.0055, -0.0071, 0.6367], ["C", "1a", 0.0196, 0.2361, 0.3939], ["C", "1a", 0.0577, 0.1371, 0.7104], ["C", "1a", 0.0762, 0.7491, 0.9827], ["C", "1a", 0.1639, 0.9073, 0.0514], ["C", "1a", 0.3062, 0.336, 0.1438], ["C", "1a", 0.3715, 0.9618, 0.0144], ["C", "1a", 0.4905, 0.4623, 0.1584], ["C", "1a", 0.6213, 0.1763, 0.4638], ["C", "1a", 0.6473, 0.4024, 0.0861], ["C", "1a", 0.6621, 0.9554, 0.7037], ["C", "1a", 0.7179, 0.0999, 0.7763], ["C", "1a", 0.6836, 0.0666, 0.3804], ["C", "1a", 0.7567, 0.3139, 0.5113], ["C", "1a", 0.8093, 0.9025, 0.6353], ["C", "1a", 0.9137, 0.1933, 0.7785], ["C", "1a", 0.8819, 0.0962, 0.3464], ["C", "1a", 0.9562, 0.3445, 0.4749], ["P", "1a", 0.1829, 0.721, 0.3562], ["P", "1a", 0.4623, 0.5357, 0.7592], ["O", "1a", 0.1289, 0.3239, 0.0668], ["O", "1a", 0.3311, 0.0114, 0.9146], ["O", "1a", 0.3555, 0.2394, 0.2118], ["O", "1a", 0.5596, 0.9559, 0.075], ["F", "1a", 0.0225, 0.6973, 0.4443], ["F", "1a", 0.1294, 0.5435, 0.2983], ["F", "1a", 0.2364, 0.8965, 0.4126], ["F", "1a", 0.2538, 0.6011, 0.6834], ["F", "1a", 0.3076, 0.4676, 0.8364], ["F", "1a", 0.3411, 0.7435, 0.2667], ["F", "1a", 0.3912, 0.6878, 0.4553], ["F", "1a", 0.4036, 0.3825, 0.6615], ["F", "1a", 0.5223, 0.6907, 0.8569], ["F", "1a", 0.6186, 0.605, 0.682], ["F", "1a", 0.6743, 0.474, 0.8351], ["F", "1a", 0.9722, 0.7498, 0.2549]], "relaxed_in": "r²SCAN+rVV10", "starting_structure": "a measured one from the Crystallography Open Database"}, "ground_state": {"method": "r²SCAN+rVV10", "program": "dft", "energy_above_hull_meV_per_atom": 150, "magnetic_order": "none"}, "notes_on_the_results": {"notes": ["By Löwdin's projections, Ru1's d orbitals hold 6.86 electrons, and dxy + dx²−y² − (dxz + dyz)/2 − dz² is +0.42, with z along the axis of Vzz; Ru2's d orbitals hold 6.86 electrons, and dxy + dx²−y² − (dxz + dyz)/2 − dz² is +0.40, with z along the axis of Vzz. These counts move charge from anions to cations, so they compare only between sites with like neighbours, and to about 0.03 electron. A positive imbalance makes Vzz more positive, but uneven p orbitals, which aren't counted, often outweigh it.", "The remaining notes are on the crystal's structure and ground state.", "The crystal's relaxation moved far from the starting structure.", "Its volume ends 6% smaller than in the measured structure from which it began. The calculation leaves out thermal and zero-point expansion."]}, "run_times": {"this_property": ["r²SCAN+rVV10 single point with electric field gradients (68 atoms, 72 k-points): 42 s on 16 vCPUs (AMD EPYC).", "r²SCAN+rVV10 single point (68 atoms, 72 k-points): 1.8 min on 16 vCPUs (Intel Xeon).", "Together these used 40 vCPU-minutes."]}}